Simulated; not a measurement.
{"formula": "Y2S3", "space_group": "P2_1/m", "property": "band gap", "method": {"name": "HSE06, without phonons or spin–orbit coupling, but for the values that name the coupling", "program": "dft", "known_error": "In our tests on 150 semiconductors to which it gave 1 to 4 eV, HSE06 missed the measured gap by 0.3 eV on average, and was up to about 1 eV too narrow in ionic ones."}, "notes": ["The remaining notes are on the crystal's structure and ground state.", "A real form can lie above another if it is made at high pressure or temperature. DFT can also misrank two forms, as r²SCAN puts rutile above anatase, and hcp Co above bcc."], "caution": "The crystal's structure or ground state is in some doubt; see the notes after the results.", "values": {"band_gap_eV": 2.38, "gap_type": "direct", "valence_top_at": "Γ", "conduction_bottom_at": "Γ", "least_direct_gap_eV": 2.38, "band_gap_with_spin_orbit_eV": 2.38}, "measured": ["Measured: band gap 2.58 eV (monoclinic)."], "structure": {"cell": {"a": 10.201, "b": 4.033, "c": 17.646, "beta": 98.63}, "sites": [["Y", "2e", 0.013, 0.25, 0.101], ["Y", "2e", 0.3112, 0.25, 0.4798], ["Y", "2e", 0.3126, 0.25, 0.7796], ["Y", "2e", 0.3757, 0.25, 0.0699], ["Y", "2e", 0.6702, 0.25, 0.7185], ["Y", "2e", 0.9513, 0.25, 0.3852], ["S", "2e", 0.1323, 0.25, 0.9687], ["S", "2e", 0.1816, 0.25, 0.3184], ["S", "2e", 0.2306, 0.25, 0.6273], ["S", "2e", 0.4484, 0.25, 0.9248], ["S", "2e", 0.4928, 0.25, 0.2319], ["S", "2e", 0.5491, 0.25, 0.5757], ["S", "2e", 0.7897, 0.25, 0.8687], ["S", "2e", 0.8619, 0.25, 0.2177], ["S", "2e", 0.8844, 0.25, 0.5327]], "relaxed_in": "r²SCAN", "starting_structure": "a measured one from the Crystallography Open Database"}, "ground_state": {"method": "r²SCAN", "program": "dft", "energy_above_hull_meV_per_atom": 9, "band_gap_eV": 1.87, "magnetic_order": "none"}, "notes_on_the_results": {"notes": ["Spin–orbit coupling doesn't change the gap in r²SCAN on this structure, and so is taken not to change HSE06's.", "The remaining notes are on the crystal's structure and ground state.", "The crystal lies 9 meV per atom above another structure of this formula, one built by analogy with a form of Tm₂S₃, in space group Ia-3."]}, "run_times": {"this_property": ["HSE06 single point (30 atoms, 18 k-points): 19 s on 32 vCPUs (AMD EPYC).", "r²SCAN+SOC single point with band energies (30 atoms, 16 k-points, with a search for the band edges over many further k-points): 25 s on 16 vCPUs (AMD EPYC).", "Together these used 17 vCPU-minutes.", "Of these, the runs added for a study of the band edges with spin–orbit coupling (methods run: r²SCAN+SOC) used 6.7 vCPU-minutes.", "A calculation may also rest on runs that weren't added for it."]}}